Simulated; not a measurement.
{"formula": "Ti2PtC", "space_group": "R-3m", "property": "plasma frequency and Fermi velocity", "method": {"name": "r²SCAN", "program": "The DFT code and BoltzTraP2 26.3.1", "known_error": "In our tests on 28 metals, its plasma frequencies missed the measured ones by 13% in the median and were mostly too high, most of all in the magnets Fe and FeSn, at 1.7 and 2.6 times the measured."}, "notes": ["BoltzTraP2 interpolated the bands from 1128 irreducible k-points. The sums over the Fermi surface are at 300 K, without spin–orbit coupling. The plasma frequency is Drude's, unscreened. All electrons are taken to have one mean free path λ, which isn't calculated. Correlations that make electrons heavier are left out."], "values": {"plasma_frequency_eV": 4.17, "rms_fermi_velocity_1e5_m_per_s": 3.87, "resistivity_times_mean_free_path_1e-16_ohm_m2": 11.5, "lowest_plasma_frequency_eV": 2.15, "highest_plasma_frequency_eV": 4.88, "resistivity_times_mean_free_path_along_best_axis_1e-16_ohm_m2": 8.59, "resistivity_times_mean_free_path_along_worst_axis_1e-16_ohm_m2": 37.0}, "structure": {"cell": {"a": 2.994, "c": 20.214}, "sites": [["Ti", "6c", 0, 0, 0.2261], ["Pt", "3a", 0, 0, 0], ["C", "3b", 0, 0, 0.5]], "relaxed_in": "r²SCAN", "starting_structure": "a calculated one from the Alexandria database"}, "ground_state": {"method": "r²SCAN", "program": "dft", "energy_above_hull_meV_per_atom": 90, "magnetic_order": "none"}, "notes_on_the_results": {"notes": ["The plasma frequency is 4.88 eV in the ab plane and 2.15 along c, with a root mean square of 4.17. On their own k-mesh, these sums have 0.58 states per eV and atom at the Fermi level.", "The resistivity times λ is 8.59 × 10⁻¹⁶ Ω m² in the ab plane and 37.0 along c, with a harmonic mean of 11.5."]}, "run_times": {"this_property": ["r²SCAN single point with band energies, 4 runs (4 atoms, 1,024 k-points): from 8 s to 10 s (both of those: bands at 320 k-points) on 4 vCPUs (AMD EPYC), summing to 38 s.", "r²SCAN single point with band energies (4 atoms, 1,024 k-points, bands at 1,128 k-points): 7 s on 16 vCPUs (AMD EPYC).", "BoltzTraP2, band interpolation and Boltzmann transport, 3 runs (4 atoms, 3 bands): from 4 s (169 irreducible k-points) to 13 s (1,128 irreducible k-points) on 4 vCPUs (AMD EPYC), summing to 22 s.", "Together these used 5.9 vCPU-minutes."]}}